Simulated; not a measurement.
{"formula": "CaMg6Zn6", "space_group": "P6/mmm", "property": "optical response and colour of a metal", "method": {"name": "r²SCAN", "program": "dft", "known_error": "In our tests on 21 metals, its reflectance near 633 nm missed the measured one by 4 percentage points in the median, but by 19 to 28 in copper, TiN and AuAl₂, and in an earlier test by 38 in VN."}, "notes": ["The spectrum is that of independent particles, without local fields or spin–orbit coupling. The free electrons' damping isn't calculated, but taken as 0.1 eV. The transitions between bands are smeared by 0.1 eV, and their lifetimes, which would smooth peaks and dips, are left out.", "A reflectance is a flat surface's at normal incidence, and the colour is that of its mirror reflection in daylight. They and ε are means over polarisations. The film is free-standing and has that mean ε, and the sunlight is AM1.5G. The sphere is far smaller than the wavelength, and a value for a range is a mean over photon energy.", "The lowest plasmon is taken as the first energy at which ε₁ rises through zero with an ε₂ under 2, or under 5 if that zero is sharp. The strongest peak of energy loss can lie far higher. Over 8 eV ε₁ often grazes zero, so the plasmon can be many eV wide, and another zero could have counted. Its energy hasn't been tested against measurement."], "structure": {"cell": {"a": 5.39, "c": 9.609}, "sites": [["Ca", "1a", 0, 0, 0], ["Mg", "2c", "1/3", "2/3", 0], ["Mg", "2d", "1/3", "2/3", 0.5], ["Mg", "2e", 0, 0, 0.3471], ["Zn", "6i", 0.5, 0, 0.24]], "relaxed_in": "r²SCAN", "starting_structure": "a calculated one from the Alexandria database"}, "values": {"unscreened_plasma_energy_of_free_electrons_eV": 5.29, "least_unscreened_plasma_energy_over_polarisations_eV": 4.91, "polarisation_of_plasmon_and_onset": "across c", "lowest_plasmon_eV": 11.48, "interband_onset_eV": null, "reflectance_percent": {"450 nm": 80, "550 nm": 79, "633 nm": 78, "650 nm": 78}, "permittivity_at_633_nm": {"ε1": -25, "ε2": 25}, "interband_ε2": {"0.5 eV": 108, "0.75 eV": 96, "1 eV": 66, "1.25 eV": 43, "1.5 eV": 40, "2 eV": 24, "3 eV": 8.4, "5 eV": 2.0}, "plasmonic_quality_−ε1/ε2_at_633_nm": 1.0, "colour_CIELAB": {"L*": 91, "a*": -1, "b*": -1, "C*": 1}, "sunlight_absorbed_by_an_opaque_piece_percent": 21, "daylight_through_a_10_nm_film_percent": 15, "width_of_hyperbolic_range_eV": 0.0, "absorption_of_a_small_sphere_in_water_um2_per_um3": {"400 to 700 nm": 8.6, "700 to 1350 nm": 2.4}, "mean_interband_ε2_from_800_to_2500_nm": 69}, "ground_state": {"method": "r²SCAN", "program": "dft", "energy_above_hull_meV_per_atom": 24, "magnetic_order": "none"}, "notes_on_the_results": {"notes": ["The free electrons' plasma energy is 5.29 eV (5.5 across c and 4.9 along c). The plasmon is given for light polarised across c, where the crystal conducts best. With the transitions between bands, the lowest plasmon lies at 11.48 eV, where that polarisation's ε₁ rises through zero and ε₂, with the free electrons' part, is 0.34.", "For light polarised across c, the ε₂ of the transitions between bands is already over 1 at 0.3 eV, the lowest energy that is looked at, so no onset is given. A clear window, in which it stays under 1 just above the plasmon, is looked for only where the plasmon lies under 5 eV.", "The absorption of a small sphere of it in water has no strong, clear peak between 0.5 and 5 eV, but rises to 196 μm² per μm³ by 5 eV. The sphere's plasmon needs ε₁ near −3.5 and a small ε₂.", "The remaining notes are on the crystal's structure and ground state.", "Another structure of this formula, one from Alexandria in space group Immm, lies 14 meV per atom below the crystal."]}, "run_times": {"this_property": ["r²SCAN single point with independent-particle optics (13 atoms, 320 k-points, 151 bands, k·p interpolation between the k-points): 90 s on 4 vCPUs (AMD EPYC)."]}}